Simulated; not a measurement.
{"series": "elimination from an adsorbed fragment, as the site changes (reaction: Ge₂H₅* + H* → GeH₂* + GeH₄(g); crystal: Si; face: (001)-2×1; cover of the other sites: H)", "what_changes": "the site", "about": "These values are gathered from the members' own records, and the series may have further members that aren't given here. A pair of members is compared in the methods that have both. The methods disagree on it if two put it in opposite orders, each by more than any stated margin, and it's otherwise too close to tell if one is within that margin. Signs are counted likewise. A percentage is null where the mean size is within the margin. Agreement between methods doesn't show that they're right.", "quantities": [{"quantity": "the reaction energy, in eV", "methods_and_checks": [{"for": ["at neighbouring atoms of two dimers in one row (Si–Ge₂H₅ and Si–H)"], "about": "Plane-wave PAW DFT on slabs in VASP 6.6.1, with no zero-point terms. A learned potential proposed the structures, r²SCAN+rVV10 converged them, and any other method is a single point on those. This sort of step hasn't been checked against measurements. Where 17 of our saddles' energies from the gas were set against experiments, mostly for small molecules on silicon and metals, r²SCAN+rVV10 was off by 0.38 eV on average (70% of their mean size), and too low in 16. On the same structures the error was 0.30 eV (55%) in rev-vdW-DF2, 0.28 eV (51%) in RPBE. These checks, and any counts of repeated searches, are from calculations in our DFT code, another code. On our DFT code's structures for 81 cases, VASP's barriers and energies differed from that code's by a mean 0.016 eV in r²SCAN+rVV10 (1.4% of their mean size), by 0.009 eV or less in HSE06-D3(BJ) and RPBE (under 1%), and by 0.031 eV in rev-vdW-DF2 (3%). In the 38 quickest of 64 cases that were repeated whole, r²SCAN+rVV10's values differed by a median 0.013 eV (1%). But three of those searches ended with another path or site, and had values up to fourfold, or 1.5 eV, apart. RPBE has no dispersion term, so can put a state that dispersion binds, as it does a large adsorbed molecule, far too high. The methods' agreement is therefore also counted without it."}, {"for": ["at the two atoms of one dimer (Si–Ge₂H₅ and Si–H)"], "about": "Plane-wave PAW DFT on slabs in VASP 6.6.1, with no zero-point terms. A learned potential proposed the structures, r²SCAN+rVV10 converged them, and any other method is a single point on those. This sort of step hasn't been checked against measurements. Where 17 of our saddles' energies from the gas were set against experiments, mostly for small molecules on silicon and metals, r²SCAN+rVV10 was off by 0.38 eV on average (70% of their mean size), and too low in 16. On the same structures the error was 0.30 eV (55%) in rev-vdW-DF2, 0.28 eV (51%) in RPBE. These checks, and any counts of repeated searches, are from calculations in our DFT code, another code. On our DFT code's structures for 81 cases, VASP's barriers and energies differed from that code's by a mean 0.016 eV in r²SCAN+rVV10 (1.4% of their mean size), by 0.009 eV or less in HSE06-D3(BJ) and RPBE (under 1%), and by 0.031 eV in rev-vdW-DF2 (3%). In the 38 quickest of 64 cases that were repeated whole, r²SCAN+rVV10's values differed by a median 0.013 eV (1%). But three of those searches ended with another path or site, and had values up to fourfold, or 1.5 eV, apart. RPBE has no dispersion term, so can put a state that dispersion binds, as it does a large adsorbed molecule, far too high. The methods' agreement is therefore also counted without it. A value “on a cluster” is a hybrid's on the slab, corrected to the named method on a cluster that is cut from it, and so isn't independent of that hybrid's."}], "members": [{"member": "at neighbouring atoms of two dimers in one row (Si–Ge₂H₅ and Si–H)", "r²SCAN+rVV10": 1.42, "HSE06-D3(BJ)": 1.48, "rev-vdW-DF2": 1.28, "RPBE": 1.03}, {"member": "at the two atoms of one dimer (Si–Ge₂H₅ and Si–H)", "note": "Its own record lists a doubt.", "r²SCAN+rVV10": 1.56, "HSE06-D3(BJ)": 1.66, "rev-vdW-DF2": 1.5, "RPBE": 1.22}], "agreement": {"margin": 0.03, "all methods but RPBE": {"on_each_member's_sign": {"agree": 2, "disagree": 0}, "on_each_pair's_order": {"agree": 1, "disagree": 0}}, "all methods": {"on_each_member's_sign": {"agree": 2, "disagree": 0}, "on_each_pair's_order": {"agree": 1, "disagree": 0}}, "HSE06-D3(BJ) against r²SCAN+rVV10": {"on_each_member's_sign": {"agree": 2, "disagree": 0}, "on_each_pair's_order": {"agree": 1, "disagree": 0}, "mean_difference": 0.08, "mean_absolute_difference_as_percent_of_the_mean_size": 5.4, "mean_absolute_difference_in_changes_between_members_as_percent_of_their_mean_size": 28.6}, "rev-vdW-DF2 against r²SCAN+rVV10": {"on_each_member's_sign": {"agree": 2, "disagree": 0}, "on_each_pair's_order": {"agree": 1, "disagree": 0}, "mean_difference": -0.1, "mean_absolute_difference_as_percent_of_the_mean_size": 6.7, "mean_absolute_difference_in_changes_between_members_as_percent_of_their_mean_size": 57.1}, "RPBE against r²SCAN+rVV10": {"on_each_member's_sign": {"agree": 2, "disagree": 0}, "on_each_pair's_order": {"agree": 1, "disagree": 0}, "mean_difference": -0.365, "mean_absolute_difference_as_percent_of_the_mean_size": 24.5, "mean_absolute_difference_in_changes_between_members_as_percent_of_their_mean_size": 35.7}}}]}